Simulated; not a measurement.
{"formula": "TiVSe4", "space_group": "C2/m", "property": "Bader charges", "method": {"name": "r²SCAN+rVV10, with Bader's analysis of the density", "program": "our DFT code", "known_error": "In our tests on over 100 crystals, our DFT code's and VASP's mean charges of an element differed by 0.01 e in the median, and by about 0.3 e at most, in perchlorates, where our DFT code's match a calculation with all the electrons."}, "notes": ["A Bader charge is not an oxidation state: in a salt it's usually smaller, and in an alloy it also counts how the atoms share the space.", "Our own script averages the atoms' charges, and gives any maximum of the density on a bond between two like atoms of a non-metal or metalloid to those atoms.", "Electrons between the atoms, as in an electride, count as an atom's unless the density has a maximum there.", "The remaining notes are on the crystal's structure and ground state.", "Without a U, r²SCAN+rVV10 can turn an insulating sulfide or selenide with moments into a metal, as r²SCAN did GaV₄S₈ in our tests, though most such metals had no gap in HSE06 either.", "r²SCAN+rVV10 can give a metal moments that are too large, or that the real one lacks, and can choose the wrong order."], "caution": "The crystal's structure or ground state is in some doubt; see the notes after the results.", "structure": {"cell": {"a": 13.585, "b": 3.466, "c": 6.025, "beta": 116.16}, "sites": [["Ti", "2a", 0, 0, 0], ["V", "2d", 0, 0.5, 0.5], ["Se", "4i", 0.1249, 0, 0.462], ["Se", "4i", 0.3734, 0, 0.0411]], "relaxed_in": "r²SCAN+rVV10", "starting_structure": "a calculated one from the Alexandria database"}, "values": {"mean_charges_e": {"Ti": 1.68, "V": 1.41, "Se": -0.77}, "mean_basin_volumes_Å3": {"Ti": 9.4, "V": 9.9, "Se": 27.0}}, "ground_state": {"method": "r²SCAN+rVV10", "program": "our DFT code", "energy_above_hull_meV_per_atom": 12, "magnetic_order": "ferromagnetic", "kind_of_order_is_decided_in_this_method": false}, "notes_on_the_results": {"notes": ["The remaining notes are on the crystal's structure and ground state.", "The magnetic order is undecided, since the lowest states are too close to rank with confidence."]}, "run_times": {"this_property": ["Our DFT code, r²SCAN+rVV10 single point with Bader charges (6 atoms, 640 k-points, spin-polarised): 29 s on 16 vCPUs (AMD EPYC)."]}}